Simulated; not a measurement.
{"film": "amorphous Ga–Zn oxide (Ga:Zn = 1:1)", "defect": "an oxygen vacancy", "method": "Plane-wave PAW DFT in VASP 6.6.1, with the potentials In_d, Ga_d_GW, Zn, O and H, at 450 eV, in a periodic amorphous cell of about 72 metal atoms, made self-consistent at the one k-point (¼, ¼, ¼). Each run begins with a rough one in PBEsol, which in a charged cell gives a BRMIX warning, as it starts from neutral atoms. Every run is a single point at a structure that r²SCAN relaxed in our DFT code, in a cell that a learned potential had quenched. A defect's structure is a minimum from a search about one site. It needn't be the lowest there, nor its charge the stable one. The cell has one defect for about 100 O, and a uniform background cancels any charge. Its O are matched to the perfect film's by the least movement, which also names any vacant site, and a distance from the defect is from the nearest of that site and its H. The O K edge is the absorption of X-rays by one O's 1s electron, in the dipole approximation, as the mean of three polarisations. The cell is made self-consistent, without spin, with a whole 1s electron or half of one taken from that O and from the cell, in the meta-GGA r²SCAN or LAK. With that density held, the empty levels are found at four special k-points. A line's energy is its level, plus the cost in total energy of the whole hole in the same functional, plus one constant for each method, which puts crystalline ZnO's highest peak at 537.6 eV, the median of seven published spectra, which span 1.1 eV. Lines are Gaussians, 1 eV wide at half height, and there are no vibrations or excitations of a second electron. Everything is for 528 to 548 eV. The edge is where the cross-section first reaches 0.25 Mb, the mean energy is weighted by it, and a peak is a maximum that stands out by 3% of the highest. An initial-state shift is the depth of r²SCAN's 1s level with no hole, less the mean in the perfect cell. For that, the levels of the half of the atoms that lie furthest from the defect are aligned with the perfect cell's. The O is the hydroxyl's, or at a vacancy the one within 4 Å whose level the vacancy changes most, up or down. It's compared with the O at the same site of the perfect film. A film's spectrum would be the mean over all its O. In, Ga and Zn count as bonded to O within 2.65, 2.35 and 2.5 Å, and to H within 2.45, 2.2 and 2.25, and H to O within 1.3.", "film's_making": "The film is modelled by 8 cubic, periodic and stoichiometric cells of 162 atoms, with no surface and no hydrogen of their own. A learned potential cooled each from a melt, at 10 K/ps from 1,900 to 700 K, at no pressure. r²SCAN relaxed the cells to zero pressure, though a cube keeps a shear stress of about 1 GPa, and aged them: it put a vacancy (neutral, and +2) or a proton at each O, or a hydride beside each metal atom, relaxed, undid that and relaxed again, and kept any form that was over 0.04 eV lower with no O–O or metal–metal bond. A wider search can still find lower ones. A sputtered or ALD film isn't made so, and its structure may differ.", "known_errors": "At three sites in r²SCAN with a whole hole, a 3×3×3 mesh in place of the four k-points changed the cross-section by 1% on average, and moved the edge and peaks by at most 0.1 eV, though a faint peak can come or go. No larger cell was tried, and no second code has repeated a spectrum.", "lab_check": "Six measured peaks of crystalline β-Ga₂O₃, In₂O₃ and Mg(OH)₂ were compared with our nearest ones. On the scale that we had fixed beforehand, from the highest peaks of ZnO and MgO, r²SCAN's with a whole hole were 1.0 eV off on average, or 30% of the peaks' spacing, which misses our bar of 15%. That matched different peaks of MgO, so after seeing the spectra we set the scale here on ZnO alone. On it the miss is 0.5 eV (15%) with a whole hole in either functional, which is no fresh test. Half a hole does as well on the oxides, but gives no separate first peak in the hydroxide. The heights weren't checked, and we found no measured spectrum of a film like these or of a defect.", "series": "O K edges: oxygen vacancies in amorphous Ga–Zn oxide (Ga:Zn = 1:1)", "cell": {"name": "cell 1, site 118", "atoms_with_no_defect": "Ga36 Zn36 O90", "side_Å": 12.61, "film's_density_g/cm³": 5.17}, "charge": "0", "metals_about_the_vacant_site_in_the_perfect_film": "Ga2Zn", "atoms_within_4_Å_of_the_defect_or_described_below,_by_their_numbers_in_this_cell,_xyz_in_Å": "the vacant site: 0.00 0.00 0.00; Zn 49: -0.74 1.18 -0.72; Ga 19: 0.34 0.52 1.45; Ga 33: -0.44 -2.51 -0.79; O 86: -1.49 -2.37 0.73; O 85: -0.27 -0.65 2.89; O 114: 2.21 0.75 1.86; O 152: -2.72 1.01 -0.81; O 96: -1.58 -1.65 -2.07; O 159: 1.36 -2.48 -1.32; O 95: -0.40 0.87 -2.97; O 145: 2.32 0.10 -2.17; O 146: -0.22 2.14 2.35; O 141: -0.68 3.19 -0.51; Zn 48: -3.18 -0.62 -1.70; Ga 26: 2.98 -1.55 -1.65; Ga 0: 1.17 0.10 -3.60; Zn 47: -2.18 -0.95 3.00; Ga 35: -0.61 3.59 1.29; Zn 54: -3.63 1.28 0.83; Ga 14: 3.43 1.79 0.95; O 116: 2.60 3.01 -0.32", "O": "atom 146", "is": "the most changed O within 4 Å", "neighbours_(and_how_many_O_each_metal_has)": "Ga at 1.84 Å (4 O), Ga at 1.86 Å (4 O), Ga at 1.94 Å (3 O)", "from_the_defect_Å": 3.18, "in_the_perfect_film": "Ga at 1.86 Å (4 O), Ga at 1.86 Å (4 O), Ga at 1.89 Å (4 O)", "moved_from_there_Å": 0.13, "initial-state_shift_in_r²SCAN_eV": -0.21, "of_which_the_change_from_the_perfect_film_eV": -0.46, "absorption_in_the_perfect_film": {"cross-section_in_Mb_at_every_0.5_eV_from_528_eV": {"r²SCAN, whole hole": "0.00 0.00 0.00 0.00 0.00 0.00 0.00 0.00 0.02 0.05 0.15 0.31 0.58 0.95 1.16 1.13 1.00 0.97 1.07 1.12 1.15 1.09 0.93 0.77 0.64 0.53 0.45 0.41 0.37 0.33 0.33 0.36 0.41 0.41 0.37 0.36 0.37 0.35 0.33 0.31 0.29", "r²SCAN, half a hole": "0.00 0.00 0.00 0.00 0.00 0.00 0.00 0.01 0.04 0.09 0.16 0.26 0.43 0.63 0.82 0.93 0.91 0.96 1.08 1.24 1.37 1.39 1.34 1.14 0.97 0.82 0.68 0.57 0.49 0.46 0.47 0.51 0.53 0.48 0.45 0.45 0.43 0.41 0.39 0.36 0.35", "LAK, whole hole": "0.00 0.00 0.00 0.00 0.00 0.00 0.00 0.00 0.02 0.07 0.17 0.33 0.61 0.96 1.13 1.10 0.98 0.98 1.07 1.09 1.09 1.00 0.87 0.74 0.62 0.52 0.43 0.39 0.36 0.33 0.33 0.37 0.41 0.39 0.35 0.35 0.36 0.34 0.32 0.30 0.28"}, "peaks_in_eV_(and_Mb)": {"r²SCAN, whole hole": "535.1 (1.17), 538.1 (1.15), 544.2 (0.42)", "r²SCAN, half a hole": "538.6 (1.39), 543.9 (0.53)", "LAK, whole hole": "535.1 (1.14), 537.3 (1.10), 544.1 (0.41)"}, "edge_eV": {"r²SCAN, whole hole": 533.34, "r²SCAN, half a hole": 533.46, "LAK, whole hole": 533.29}, "mean_energy_eV": {"r²SCAN, whole hole": 539.0, "r²SCAN, half a hole": 539.54, "LAK, whole hole": 538.96}}, "absorption_with_the_defect": {"cross-section_in_Mb_at_every_0.5_eV_from_528_eV": {"r²SCAN, whole hole": "0.00 0.00 0.00 0.00 0.00 0.00 0.01 0.03 0.08 0.15 0.26 0.46 0.68 0.83 1.00 1.00 0.96 0.99 1.02 1.07 1.05 0.88 0.80 0.76 0.70 0.58 0.47 0.43 0.40 0.39 0.38 0.38 0.38 0.38 0.40 0.43 0.41 0.37 0.33 0.31 0.30", "r²SCAN, half a hole": "0.00 0.00 0.00 0.00 0.00 0.01 0.03 0.07 0.10 0.17 0.29 0.40 0.45 0.59 0.79 0.92 0.98 1.00 1.05 1.20 1.22 1.12 1.06 1.08 1.04 0.83 0.64 0.58 0.55 0.52 0.49 0.48 0.48 0.49 0.51 0.51 0.46 0.42 0.39 0.37 0.35", "LAK, whole hole": "0.00 0.00 0.00 0.00 0.00 0.00 0.01 0.04 0.09 0.16 0.28 0.48 0.66 0.81 0.99 0.97 0.95 0.97 0.98 1.03 0.98 0.85 0.78 0.74 0.68 0.54 0.44 0.41 0.39 0.38 0.38 0.38 0.37 0.37 0.39 0.42 0.40 0.35 0.32 0.31 0.29"}, "peaks_in_eV_(and_Mb)": {"r²SCAN, whole hole": "535.2 (1.02), 537.7 (1.08), 545.6 (0.43)", "r²SCAN, half a hole": "537.8 (1.24), 545.2 (0.51)", "LAK, whole hole": "535.2 (1.00), 537.6 (1.03), 545.5 (0.42)"}, "edge_eV": {"r²SCAN, whole hole": 532.96, "r²SCAN, half a hole": 532.85, "LAK, whole hole": 532.89}, "mean_energy_eV": {"r²SCAN, whole hole": 539.02, "r²SCAN, half a hole": 539.46, "LAK, whole hole": 538.98}}, "change_from_the_perfect_film_eV": {"edge": {"r²SCAN, whole hole": -0.38, "r²SCAN, half a hole": -0.61, "LAK, whole hole": -0.4}, "mean energy": {"r²SCAN, whole hole": 0.02, "r²SCAN, half a hole": -0.07, "LAK, whole hole": 0.02}}, "run_times": ["r²SCAN ground state, with core levels and field gradients, in VASP, 2 runs (161 to 162 atoms): 482 to 800 s each on 16 vCPUs (AMD EPYC).", "r²SCAN single point with a core hole, and its absorption at that density, in VASP, 2 runs (161 to 162 atoms): 1,409 to 1,690 s each on 16 vCPUs (Intel Xeon).", "r²SCAN single point with half a core hole, and its absorption at that density, in VASP, 2 runs (161 to 162 atoms): 1,396 to 1,641 s each on 16 vCPUs (Intel Xeon).", "LAK single point with a core hole, and its absorption at that density, in VASP, 2 runs (161 to 162 atoms): 1,100 to 1,563 s each on 16 vCPUs (AMD EPYC).", "LAK ground state, with core levels and field gradients, in VASP, 2 runs (161 to 162 atoms): 633 to 656 s each on 16 vCPUs (AMD EPYC)."]}